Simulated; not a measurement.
{"step": "Ge• + H₂ → Ge–H + H", "site": "a dangling bond on Ge, backed by three Si", "place": "0.5 Å into the Si₀.₇₅Ge₀.₂₅ from interface 2, relaxed Si₀.₇₅Ge₀.₂₅(001) under SiO₂", "stack": "SiO₂ on relaxed Si₀.₇₅Ge₀.₂₅(001)", "series": ["a molecule that passivates one dangling bond and frees an H atom (at H109, a dangling bond on Ge, backed by three Si) in a stack of SiO₂ on relaxed Si₀.₇₅Ge₀.₂₅(001), by the molecule", "the step X• + H₂ → X–H + H (X is the site's own atom), at the dangling bonds in a stack of SiO₂ on relaxed Si₀.₇₅Ge₀.₂₅(001)", "X• + H₂ → X–H + H (X is the site's own atom), at the dangling bond that H109 leaves in a stack of SiO₂ on relaxed Si₀.₇₅Ge₀.₂₅(001), and in stacks of the same bonding, by the channel's share of Ge"], "model": "The clean cell has 212 atoms and is 11.0 × 11.0 Å in the plane. It repeats 18 Å of Si₀.₇₅Ge₀.₂₅ and 12 Å of amorphous SiO₂, with no vacuum. In the plane the Si₀.₇₅Ge₀.₂₅ has r²SCAN's lattice constant (a = 5.495 Å). The alloy is ordered, but its atoms that bond to the film's anions are all Si, and those that bear H are Ge. Its band edges are those of a 16-atom cell of another order, which in r²SCAN lay within 0.06 eV (about 10% of the gap) of the mean of six random 64-atom ones. The film is one small, fully bonded network of about 2.3 g/cm³, which stands in for the glass. The channel's atoms with one, two and three bonds to O number 5, 2 and 1 at interface 1, and 4, 3 and 2 at interface 2. The cell has the bonds of a model of SiO₂ on relaxed Si₀.₅Ge₀.₅(001). That is one of 48 networks that were annealed by switching bonds under a model of springs, with four H atoms on chosen sorts of site. The learned potential PET-MAD relaxed the lowest, and r²SCAN chose among eight for a low energy, a clean gap, a small field in the channel and a usual density. The cell was aged until 47 anneals and pushes with PET-MAD proposed nothing that r²SCAN put 0.01 eV lower. r²SCAN then relaxed its atoms and its period. A real interface has many local structures, and this is only one. The alloy's order has two planes of pure Si and two of half Ge in turn, which a trend with depth will follow.", "method": "Plane-wave PAW DFT in our DFT code, with waves that fade out about a cutoff of 510 eV and end at 561, the one k-point (¼, ¼, ¼) and 0.01 eV of Gaussian smearing. A model of springs sketched routes for this step, with its possible partners and the sides from which they meet. A learned potential followed those, and proposed 3 routes. The meta-GGA r²SCAN took a single point at each one's top, and relaxed the ends of each, with all atoms free in a fixed lattice. It ran a climbing-image nudged elastic band of five inner images on 2 of them, and the one with about the lowest top is given, with a preference for the named bonds and for low ends. The screened hybrid HSE06 then relaxed that route's ends and band again. The values in the double range-separated hybrid HISS and the long-range corrected hybrid LC-ωPBE are single points on HSE06's structures. The values in r²SCAN+rVV10 and the GGA RPBE are single points on r²SCAN's structures. The periodic images of each stage's fitted dipole are removed by this study's own model of layered dielectrics. Every functional's start, top and end were solved with a search for lower electronic states. This is one step at one site of one model, and another mechanism can be lower. The energies have no vibrations, tunnelling or temperature.", "known_errors": "Against 10 measured activation energies of H₂'s reaction with dangling bonds and of the H's loss, with zero-point terms, HSE06 was 0.35 eV off on average (16% of their size). That missed our marks, but beat predicting no change between like cases. The others' mean misses were: HISS 0.36 eV (17%), r²SCAN 0.39 eV (18%). At the Si and Ge of a channel, its barriers counted from H₂ in the gas were on average 0.33 eV too low (21%), and its energies to free an H atom 0.48 eV too high (18%). Some of the measured barriers count from H₂ dissolved in the oxide, which could move that first error by 0.1 eV (6%) either way. Those are all in Si, SiGe, SiC or SiO₂, and no other material's, passivant's or step's energy was checked. In 162 cases drawn at random, a wider search from another seed found a top over 0.1 eV lower in r²SCAN for 11, by up to 1.05 eV (65% of its barrier). In 124 cases, VASP's r²SCAN barrier on the same structures differed by 0.01 eV on average (0.9%). A site alone was relaxed once from the clean stack's structure, with no search for lower forms. ", "notes": ["In HSE06 and r²SCAN the H that is given off ends bonded to Si15, and not as a free atom.", "In r²SCAN another route's start, with the reactants placed otherwise, lies 0.62 eV under this one's, so the barrier from there is that much higher."], "conventions": "The reaction energy is the end's less the start's. Each is this route's own local minimum, with the reactants or the products side by side, and their lowest form can lie well under it. Atoms keep their numbers in the clean stack, but for added ones and the site's own H, which follow those, and z runs across the layers. Each near atom is given in one periodic image, so a bond may cross the cell's edge. An IAO charge is an atom's charge in our DFT code's intrinsic atomic orbitals.", "bonds_in_HSE06": {"broken": ["Si15–Si20", "H213–H214"], "formed": ["Ge3–H213", "Si15–H214"]}, "barrier_eV": {"HSE06": 0.28, "HISS": 0.39, "LC-ωPBE": 0.51, "r²SCAN": 0.18, "r²SCAN+rVV10": 0.19, "RPBE": 0.14}, "reverse_barrier_eV": {"HSE06": 0.95, "HISS": 1.15, "LC-ωPBE": 1.38, "r²SCAN": 0.88, "r²SCAN+rVV10": 0.87, "RPBE": 0.74}, "reaction_energy_eV": {"HSE06": -0.66, "HISS": -0.76, "LC-ωPBE": -0.88, "r²SCAN": -0.69, "r²SCAN+rVV10": -0.69, "RPBE": -0.6}, "eV over the neutral dangling bond alone and H₂ in the gas": {"start": {"HSE06": 0.79, "HISS": 0.8, "LC-ωPBE": 0.84, "r²SCAN": 0.77, "r²SCAN+rVV10": 0.68, "RPBE": 1.06}, "top": {"HSE06": 1.07, "HISS": 1.19, "LC-ωPBE": 1.35, "r²SCAN": 0.96, "r²SCAN+rVV10": 0.87, "RPBE": 1.2}, "end": {"HSE06": 0.13, "HISS": 0.04, "LC-ωPBE": -0.04, "r²SCAN": 0.08, "r²SCAN+rVV10": -0.01, "RPBE": 0.46}}, "eV over the neutral passivated site alone and a free H atom": {"start": {"HSE06": -0.45, "HISS": -0.37, "LC-ωPBE": -0.26, "r²SCAN": -0.58, "r²SCAN+rVV10": -0.63, "RPBE": -0.45}, "top": {"HSE06": -0.17, "HISS": 0.03, "LC-ωPBE": 0.24, "r²SCAN": -0.39, "r²SCAN+rVV10": -0.45, "RPBE": -0.31}, "end": {"HSE06": -1.12, "HISS": -1.13, "LC-ωPBE": -1.14, "r²SCAN": -1.27, "r²SCAN+rVV10": -1.32, "RPBE": -1.05}}, "reaction_energy_between_the_separated_parts_eV": {"HSE06": 1.25, "HISS": 1.16, "LC-ωPBE": 1.11, "r²SCAN": 1.35, "r²SCAN+rVV10": 1.31, "RPBE": 1.5}, "agreement_of_the_functionals": {"spread_of_the_barrier": "0.37 eV, or 132% of HSE06's barrier", "all_give_the_reaction_energy_one_sign": true}, "paths": {"HSE06": {"distance_along_it_angstrom": [0.0, 0.72, 0.85, 1.35, 1.78, 2.64, 2.81], "uncorrected_energy_eV": [0.0, 0.11, 0.14, 0.28, -0.19, -0.66, -0.66], "lengths_angstrom": {"Ge3–H213": [2.17, 2.02, 1.99, 1.77, 1.56, 1.52, 1.52], "Si15–Si20": [2.46, 2.49, 2.5, 2.53, 2.64, 3.01, 2.99], "Si15–H214": [2.57, 2.3, 2.24, 1.89, 1.58, 1.51, 1.51], "H213–H214": [0.77, 0.78, 0.79, 0.94, 1.49, 2.42, 2.39]}}, "r²SCAN": {"distance_along_it_angstrom": [0.0, 0.43, 0.79, 1.22, 1.71, 2.22, 2.62], "uncorrected_energy_eV": [0.0, 0.04, 0.11, 0.18, -0.27, -0.63, -0.69], "lengths_angstrom": {"Ge3–H213": [2.13, 2.04, 1.97, 1.8, 1.55, 1.52, 1.52], "Si15–Si20": [2.47, 2.49, 2.5, 2.53, 2.67, 2.9, 2.98], "Si15–H214": [2.56, 2.38, 2.2, 1.9, 1.56, 1.51, 1.51], "H213–H214": [0.77, 0.78, 0.8, 0.91, 1.52, 2.09, 2.39]}}}, "hydrogen's_vibrations_in_r²SCAN": {"moving_atoms_with_all_others_held": ["H213", "H214"], "harmonic_modes_per_cm": {"start": [424, 442, 551, 617, 626, 3739], "top": [175, 554, 817, 976, 987, 1538], "end": [559, 584, 630, 775, 1989, 2125], "H₂ in the gas": [4437]}, "note": "The top's unstable mode needs atoms that are held here, so it isn't among these, and the top's zero-point term keeps a mode too many.", "zero_point_energy_to_add_eV": {"barrier": {"H": -0.084, "D": -0.059}, "top_over_H₂_in_the_gas": {"H": 0.04, "D": 0.03}, "reverse_barrier": {"H": -0.1, "D": -0.071}, "reaction_energy": {"H": 0.016, "D": 0.012}}}, "rates": {"about": "Estimates as (kT/h) exp(−barrier/kT), with any zero-point term above, and with no entropy or tunnelling. They are for atoms that already lie as at that end, so the supply of a reactant isn't in them. A barrier under 0.15 eV has none, nor has a path with no top between its ends, or an end that is held or that lies over a dip. The isotope ratio is from the harmonic partition functions of the modes above. An error of 0.1 eV is a factor of 18 at 125 °C, and of 6 at 400 °C.", "forward at 125 °C": {"log10_per_second": {"HSE06": 10.4, "HISS": 9.0, "LC-ωPBE": 7.5}, "spread_in_decades": 2.9, "rate_over_that_with_D_for_every_moving_H": 2.3}, "forward at 400 °C": {"log10_per_second": {"HSE06": 11.7, "HISS": 10.9, "LC-ωPBE": 10.0}, "spread_in_decades": 1.7, "rate_over_that_with_D_for_every_moving_H": 1.6}, "reverse at 125 °C": {"log10_per_second": {"HSE06": 2.2, "HISS": -0.4, "LC-ωPBE": -3.3, "r²SCAN": 3.0, "r²SCAN+rVV10": 3.2, "RPBE": 4.8}, "spread_in_decades": 8.1, "rate_over_that_with_D_for_every_moving_H": 2.1}, "reverse at 400 °C": {"log10_per_second": {"HSE06": 6.8, "HISS": 5.3, "LC-ωPBE": 3.6, "r²SCAN": 7.3, "r²SCAN+rVV10": 7.4, "RPBE": 8.4}, "spread_in_decades": 4.8, "rate_over_that_with_D_for_every_moving_H": 1.4}}, "electrons_in_HSE06": {"gap of Si₀.₇₅Ge₀.₂₅, eV": 1.01, "start": {"iao_charges": {"H213": 0.04, "H214": -0.03, "Ge3": -0.1}, "hirshfeld_spins": {"Ge3": 0.53}, "localised orbitals over the valence edge of Si₀.₇₅Ge₀.₂₅": [{"eV": -0.51, "spin": "up", "filling": 1.0, "largest_shares": {"Ge3": 0.19, "H213": 0.04, "Si12": 0.03, "Si17": 0.03}}, {"eV": 0.93, "spin": "down", "filling": 0.0, "largest_shares": {"Ge3": 0.33, "H213": 0.09, "Si12": 0.06, "H214": 0.05}}]}, "top": {"iao_charges": {"H213": 0.01, "H214": -0.05, "Ge3": -0.06}, "hirshfeld_spins": {"Ge3": 0.27, "Si20": 0.11, "H214": 0.1, "Si15": 0.07}, "localised orbitals over the valence edge of Si₀.₇₅Ge₀.₂₅": [{"eV": -0.22, "spin": "up", "filling": 1.0, "largest_shares": {"Ge3": 0.14, "Si20": 0.11, "H214": 0.1, "H213": 0.07}}, {"eV": 0.73, "spin": "down", "filling": 0.0, "largest_shares": {"Ge3": 0.15, "H214": 0.12, "Si20": 0.1, "H213": 0.08}}]}, "end": {"iao_charges": {"H213": -0.04, "H214": -0.13, "Ge3": -0.04}, "hirshfeld_spins": {"Si20": 0.4, "Si15": 0.11, "Ge31": 0.07}, "localised orbitals over the valence edge of Si₀.₇₅Ge₀.₂₅": [{"eV": 0.86, "spin": "down", "filling": 0.0, "largest_shares": {"Si20": 0.3, "H214": 0.09, "Si15": 0.07, "Ge31": 0.06}}]}}, "ends_in_HSE06": {"start": [{"atom": "H213", "bonds_angstrom": {"H214": 0.768}}, {"atom": "H214", "bonds_angstrom": {"H213": 0.768}}, {"atom": "Ge3", "bonds_angstrom": {"Si108": 2.327, "Si12": 2.402, "Si11": 2.426}, "bond_angles_degrees": [99.6, 109.1, 114.9]}], "end": [{"atom": "H213", "bonds_angstrom": {"Ge3": 1.524}}, {"atom": "H214", "bonds_angstrom": {"Si15": 1.507}}, {"atom": "Ge3", "bonds_angstrom": {"H213": 1.524, "Si108": 2.323, "Si12": 2.402, "Si11": 2.425}, "bond_angles_degrees": [97.5, 108.3, 108.8, 110.2, 111.4, 119.5]}]}, "near_atoms_in_HSE06_angstrom": {"start": {"H214": [-0.49, 0.54, 0.55], "H213": [-0.72, 0.36, -0.16], "Si15": [1.98, -0.14, 0.31], "Si20": [0.41, -1.27, 1.83], "O111": [1.52, 0.75, -1.0], "Ge3": [-2.16, -1.11, -0.87], "O110": [-0.29, 2.59, -1.01], "Si12": [-0.95, -2.67, 0.49], "Si4": [1.17, 2.2, -1.63], "Si10": [-1.09, 3.05, 0.39], "Si19": [-2.3, 1.48, 1.83], "Si28": [-0.97, 0.09, 3.23], "Si7": [2.74, -2.12, -0.68], "Si11": [-3.72, 0.12, 0.53], "Si23": [3.12, 1.3, 1.87], "Si2": [0.86, -3.66, -0.69], "O200": [-3.3, 0.98, -3.18], "O177": [-1.0, 1.21, -4.42], "Si108": [-3.66, -2.07, -2.37], "O163": [-4.25, -3.14, -1.31], "O172": [-4.84, -1.04, -2.8], "O211": [-3.28, -2.91, -3.7], "Si136": [-4.86, 0.52, -3.16]}, "top, those over 0.1 Å from the start": {"H214": [0.0, 0.0, 0.0], "H213": [-0.7, -0.08, -0.62], "Si15": [1.87, -0.09, 0.23], "O111": [1.82, 0.82, -1.17], "O110": [-0.2, 2.46, -0.97], "Si4": [1.25, 2.25, -1.7]}, "end, those over 0.1 Å from the start": {"H214": [0.47, 0.17, 0.44], "H213": [-1.09, -0.04, -1.36], "Si15": [1.93, 0.07, 0.07], "Si20": [0.31, -1.48, 2.05], "O111": [2.01, 0.9, -1.36], "O110": [-0.12, 2.41, -0.97], "Si4": [1.31, 2.3, -1.78], "Si10": [-1.0, 2.95, 0.35], "O163": [-4.18, -3.1, -1.22]}}, "other_routes_in_r²SCAN": ["Its top lies 0.01 eV over the given one's."], "run_times": ["r²SCAN relaxation in our DFT code (212 atoms): 55 s on 16 vCPUs (AMD EPYC).", "r²SCAN single point with a search for lower states in our DFT code, 5 runs (211 to 213 atoms): 92 to 284 s each on 16 vCPUs (AMD EPYC, Intel Xeon).", "sketches of the reaction's routes from a model of springs: 3 s on 2 vCPUs (AMD EPYC).", "searches for saddles and their ends with a learned potential, and not DFT (213 atoms): 66 s on one shared H100.", "r²SCAN single point in our DFT code, 3 runs (213 atoms): 62 to 85 s each on 16 vCPUs (AMD EPYC, Intel Xeon).", "r²SCAN relaxation of a reaction's end in our DFT code, 7 runs (211 to 213 atoms): 112 to 403 s each on 16 vCPUs (AMD EPYC, Intel Xeon).", "r²SCAN elastic band in our DFT code, 2 runs (213 atoms): 1,433 to 1,653 s each on 16 vCPUs (AMD EPYC, Intel Xeon).", "HSE06 relaxation in our DFT code (212 atoms): 258 s on 16 vCPUs (AMD EPYC).", "HSE06 single point with a search for lower states in our DFT code (212 atoms): 30 s on one H200.", "HSE06 relaxation of a reaction's end in our DFT code, 2 runs (213 atoms): 16 to 28 s each on one H200.", "HSE06 elastic band in our DFT code (213 atoms): 9,415 s on 32 vCPUs (Intel Xeon).", "HSE06 single point with a search for lower states in our DFT code (213 atoms): 34 s on one H100.", "HSE06 single point with a search for lower states in our DFT code, 3 runs (211 to 213 atoms): 1,503 to 2,115 s each on 32 vCPUs (AMD EPYC 9755, Intel Xeon).", "HSE06 relaxation of a reaction's end in our DFT code (211 atoms): 19 s on one H100.", "HISS single point with a search for lower states in our DFT code, 2 runs (213 atoms): 45 to 46 s each on one H100.", "HISS single point with a search for lower states in our DFT code (212 atoms): 56 s on one H200.", "HISS single point with a search for lower states in our DFT code, 2 runs (211 to 213 atoms): 640 to 1,815 s each on 32 vCPUs (AMD EPYC, AMD EPYC 9755).", "RPBE single point with a search for lower states in our DFT code, 5 runs (211 to 213 atoms): 79 to 177 s each on 16 vCPUs (AMD EPYC, Intel Xeon).", "r²SCAN+rVV10 single point with a search for lower states in our DFT code, 5 runs (211 to 213 atoms): 186 to 279 s each on 16 vCPUs (Intel Xeon).", "LC-ωPBE single point with a search for lower states in our DFT code, 3 runs (213 atoms): 1,794 to 4,882 s each on 32 vCPUs (AMD EPYC 9755, Intel Xeon).", "LC-ωPBE single point with a search for lower states in our DFT code, 2 runs (211 to 212 atoms): 63 to 70 s each on one H100.", "r²SCAN displacements of hydrogen in our DFT code, 3 runs (213 atoms): 426 to 850 s each on 16 vCPUs (AMD EPYC, Intel Xeon)."]}